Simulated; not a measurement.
{"step": "HCOOH* → HCO* + OH*", "face": "Rh(100)", "about": "Part of a network of reactions for the thermal atomic layer deposition of Rh on itself. The slab was cut from the crystal at rev-vdW-DF2's lattice (a = 3.811 Å), and is 7.6 Å thick, with its lowest 60% of atoms held. In rev-vdW-DF2 its surface energy is 14% above that of the lowest face that was tried, (111). In rev-vdW-DF2's tests of this slab with Cl, CO and an adatom, a finer k-mesh than the energies' moved an energy of adsorption by up to 0.01 eV (0.6%), a wider cell (where the site was the same) by 0.007 eV (0.4%), and more held layers by 0.02 eV (1.1%), where the percentages are of those energies' mean size.", "method": "Plane-wave PAW DFT in our DFT code. rev-vdW-DF2 made the structures and vibrations, from starts that learned potentials proposed, and r²SCAN+rVV10, optB88-vdW and RPBE are single points on those structures. optB88-vdW is close kin to rev-vdW-DF2, so their agreement shows little, and RPBE has no dispersion, so it binds large fragments too weakly. A star marks what is adsorbed. Each fragment is alone in its cell on a clean face, where a film that grows is crowded and rough. Energies are electronic, with no zero-point energy unless they say so. The slab is Rh80, with its lowest 48 atoms held, in a cell of 1.16 nm² by 22.5 Å, with a dipole correction. Its k-mesh is 2×2 shifted for structures and 3×3 for energies, which are extrapolated from a Gaussian smearing of 0.2 eV. Each energy had a search for lower electronic states. rev-vdW-DF2's also tested for a magnet, and the other methods have spin only where it found one. Wavenumbers are with the slab held still, so by the reduced mass the stretch of a bond to one of its atoms is too low, by up to about half where that atom is much the lighter. Reactants and products are each at their lowest found, and apart, from runs that aren't among those timed here. Free molecules and solids were relaxed in rev-vdW-DF2 too, in cells and meshes of their own, and each method has one cutoff for them and the slab. Atoms count as bonded within 1.22 times the sum of their covalent radii plus 0.1 Å, and hollows of different stacking aren't told apart.", "search": "The learned potential PET-MAD began 18 scans and 40 guesses with the bonds half made, and refined the lowest, which it also tried at 24 other places. Another learned potential climbed from 32 copies of the lowest tops. DFT tried 4 of the lowest paths, and a lower one may exist. Moves between sites and conformers are taken to be faster than the step. One calculator jumped between all these structures, which is the likely cause of any warning on its trajectory's energy.", "known_errors": ["Against 15 barriers of small molecules on Ru, Rh, Ir and NiAl, derived from measurements (three are those of functionals that match molecular beams, one of them RPBE), the mean absolute error was 0.41 eV (46% of the mean size) in rev-vdW-DF2, 0.50 (55%) in r²SCAN+rVV10, 0.35 (39%) in optB88-vdW and 0.16 (18%) in RPBE. On average rev-vdW-DF2 put the 7 from the gas 0.56 eV (77%) too low, the 5 splittings on the surface 0.29 eV (31%) too low and the 3 recombinations 0.28 eV (22%) too high. In rev-vdW-DF2, 29 differences between them of over 0.2 eV (0.87 on average) were 58% off, and 86% had the right sign. So rev-vdW-DF2 missed our pass mark (0.2 eV and 25%, with differences under 50% off and 85% right in sign). RPBE met it. Trends between faces are barely tested. No measured case had a halogen, a precursor or a large ligand, or was on Mo or a silicide.", "A random 162 steps were searched again on PET-MAD alone, about three times as hard and from another seed. In rev-vdW-DF2 its top was over 0.1 eV lower (about 14% of a typical barrier) in 24, and that much higher in 11. Only 10 of the lower ones were converged saddles that lead to the products, and those were at most 0.5 eV lower.", "As a test of the program alone, VASP made r²SCAN+rVV10 single points on the same structures for 1099 steps of smaller fragments without spin. Its barriers differed from our DFT code's by a mean 0.004 eV (0.6% of their mean size), and by at most 0.03."], "outcome": "The top is a saddle that was converged on DFT's forces, with a negative curvature along its mode. DFT relaxations from its two sides gave the structures before and after it. Those could stop at 0.05 eV/Å, so either may be a shelf and no true minimum.", "top_above_the_reactants_eV": {"rev-vdW-DF2": 0.28, "r²SCAN+rVV10": 0.15, "optB88-vdW": 0.3, "RPBE": 0.67, "range": "0.52 eV, 149% of their mean size (0.15 eV without RPBE)"}, "top_above_the_free_molecule_eV": {"rev-vdW-DF2": -0.5, "r²SCAN+rVV10": -0.83, "optB88-vdW": -0.53, "RPBE": 0.5, "range": "1.33 eV, 225% of their mean size (0.33 eV without RPBE)", "signs": "differ, but only by RPBE's"}, "reaction_energy_eV": {"rev-vdW-DF2": -0.73, "r²SCAN+rVV10": -0.97, "optB88-vdW": -0.7, "RPBE": -0.29, "range": "0.68 eV, 101% of their mean size (0.27 eV without RPBE)", "signs": "agree"}, "rates": {"about": "By transition-state theory, at kT/h over the highest in free energy of the top and the two sides, with no tunnelling, diffusion or count of equivalent paths. Where two fragments meet, a constant is per site, and is to be multiplied by both coverages. The adsorbate's atoms vibrate harmonically on a rigid slab, with imaginary modes and those under 50 cm⁻¹ raised to that, which understates the entropy of what is loosely bound.", "°C": [200, 300, 400], "forward": {"rev-vdW-DF2_zero_point_change_to_the_top_eV": -0.05, "rev-vdW-DF2_prefactor_over_the_top_at_300_°C_per_s": "1.9e+11", "log10_rate_constant_per_s": {"rev-vdW-DF2": [8.7, 9.2, 9.5], "r²SCAN+rVV10": [10.2, 10.4, 10.5], "optB88-vdW": [8.6, 9.1, 9.4], "RPBE": [4.6, 5.8, 6.6], "range": [5.6, 4.6, 3.9], "range_without_RPBE": [1.6, 1.3, 1.1]}}, "backward": {"rev-vdW-DF2_zero_point_change_to_the_top_eV": 0.02, "rev-vdW-DF2_prefactor_over_the_top_at_300_°C_per_s": "6.1e+12", "log10_rate_constant_per_s": {"rev-vdW-DF2": [1.8, 3.7, 5.0], "r²SCAN+rVV10": [0.7, 2.8, 4.3], "optB88-vdW": [2.0, 3.9, 5.2], "RPBE": [2.3, 4.2, 5.4], "range": [1.6, 1.4, 1.1], "range_without_RPBE": [1.3, 1.1, 0.9]}}, "from_the_gas": {"about": "Of an ideal gas that is trapped at every collision, and then either leaves or takes this step, on 15 sites a nm².", "collisions_per_site_and_s_at_10_Pa": [12000.0, 11000.0, 10000.0], "log10_chance_per_collision": {"rev-vdW-DF2": [-0.1, -0.5, -0.9], "r²SCAN+rVV10": [0.0, 0.0, 0.0], "optB88-vdW": [-0.1, -0.4, -0.8], "RPBE": [-10.2, -9.2, -8.4], "range": [10.2, 9.2, 8.4], "range_without_RPBE": [0.1, 0.5, 0.9]}}}, "in_rev-vdW-DF2": {"apart": {"HCOOH*": "O to 1 Rh", "HCO*": "C to 2 Rh; O to 2 Rh", "OH*": "O to 2 Rh"}, "along_the_path": {"before": {"eV_against_the_top_on_the_structures_mesh": -0.27, "parting_C2–O4_Å": 1.45, "bonded": "O to 2 Rh; C to 1 Rh; O to 1 Rh"}, "top": {"eV_against_the_top_on_the_structures_mesh": 0.0, "parting_C2–O4_Å": 1.61, "bonded": "O to 1 Rh; C to 1 Rh; O to 2 Rh"}, "after": {"eV_against_the_top_on_the_structures_mesh": -0.66, "parting_C2–O4_Å": 3.03, "bonded": "O to 1 Rh; C to 1 Rh; O to 2 Rh"}}, "at_the_top": {"bonds_to_the_slab_Å": {"O1–Rh(s)": [2.06], "C2–Rh(s)": [2.07], "O4–Rh(s)": [2.17, 2.37]}, "own_bonds_Å": {"O1–C2": 1.29, "C2–H3": 1.11, "C2–O4": 1.61, "O4–H5": 0.98}, "bader_charge_e": -0.51, "bader_charges_e": {"O1": -1.03, "C2": 0.86, "H3": 0.07, "O4": -0.98, "H5": 0.57}, "work_function_eV": {"clean": 5.37, "with_it": 4.9}, "d_band_centre_of_the_bonded_atoms_when_clean_eV": -1.69, "largest_move_of_a_slab_atom_Å": 0.11, "wavenumbers_cm-1": "41i 144 172 224 343 370 465 496 548 923 1042 1181 1240 2891 3560", "structure_Å": "O1 0.00 0.00 2.02; C2 -1.15 0.56 1.88; H3 -1.88 0.47 2.71; O4 -0.94 2.15 1.73; H5 -1.05 2.63 2.57; Rh(s) 0.66 -0.08 0.07; Rh(s) -2.06 0.01 0.10; Rh(s) 0.64 2.71 0.04; Rh(s) -2.18 2.72 0.03"}}, "notes": ["No barrier was sought between the gas and its adsorbed state."], "run_times": ["a search for a fragment's poses with the learned potential PET-MAD (85 atoms): 1,050 s on 16 vCPUs (Intel Xeon).", "a search for a step's saddles with the learned potential PET-MAD (85 atoms): 855 s on 16 vCPUs (Intel Xeon).", "rev-vdW-DF2 search for a saddle and its ends in our DFT code, with the learned potential PET-MAD choosing the steps, 2 runs (85 atoms): 591 to 1,851 s each on 16 vCPUs (AMD EPYC, Intel Xeon).", "rev-vdW-DF2 relaxation of a slab in our DFT code (80 atoms): 67 s on 16 vCPUs (Intel Xeon).", "rev-vdW-DF2 single point on a slab in our DFT code, with a search for lower electronic states, 3 runs (80 to 85 atoms): 26 to 531 s each on 16 vCPUs (AMD EPYC).", "r²SCAN+rVV10 single point on a slab in our DFT code, with a search for lower electronic states, 2 runs (80 to 85 atoms): 309 to 455 s each on 16 vCPUs (Intel Xeon).", "optB88-vdW single point on a slab in our DFT code, with a search for lower electronic states, 2 runs (80 to 85 atoms): 98 to 182 s each on 16 vCPUs (Intel Xeon).", "RPBE single point on a slab in our DFT code, with a search for lower electronic states, 2 runs (80 to 85 atoms): 41 to 77 s each on 16 vCPUs (Intel Xeon).", "searches for saddles and their ends with a learned potential, and not DFT (85 atoms): 25 s on one shared H100.", "rev-vdW-DF2 force constants of an adsorbate by finite differences in our DFT code (85 atoms): 1,281 s on 16 vCPUs (Intel Xeon)."]}